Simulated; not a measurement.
{"formula": "TeSe2", "space_group": "P-3m1", "property": "refractive index and optical absorption", "method": {"name": "r²SCAN+rVV10 by independent particles, moved to HSE06's gap, without excitons, local fields, phonons or spin–orbit coupling", "program": "dft"}, "notes": ["The remaining notes are on the crystal's structure and ground state.", "With spin–orbit coupling a gap in r²SCAN+rVV10 is usually too narrow, so it needn't be nearer the real one than the gap without."], "caution": "Some of these results are doubtful; see the notes after them.", "structure": {"cell": {"a": 3.944, "c": 6.107}, "sites": [["Te", "1a", 0, 0, 0], ["Se", "2d", "1/3", "2/3", 0.2727]], "relaxed_in": "r²SCAN+rVV10", "starting_structure": "a calculated one from the Alexandria database"}, "values": {"refractive_index_at_589_nm": null, "onset_of_direct_absorption_at_1_per_μm_eV": null}, "ground_state": {"method": "r²SCAN+rVV10", "program": "dft", "energy_above_hull_meV_per_atom": 12, "magnetic_order": "none"}, "notes_on_the_results": {"notes": ["The unshifted direct gap is under 0.15 eV. The dipoles grow as one over that gap, and a shift doesn't shrink them, so the absorption near the edge can be far too high. So none of the figures in these notes is given as a value.", "Optical spectrum by independent particles, in the DFT code with r²SCAN+rVV10, without excitons, local fields, phonons or spin–orbit coupling. Every transition is moved up by 0.18 eV, which makes the least direct gap 0.33 eV, as in HSE06. That is also its band gap.", "The transition across r²SCAN+rVV10's least direct gap, at A, is weak: its Kane energy 2|p|²/m is 0.88 eV, as a mean over polarisations (0.00 across c and 2.7 along c). The first one at that point whose mean Kane energy is 1 eV or more lies 0.86 eV higher.", "Averaged over polarisations, absorption reaches 1 per μm (10⁴ cm⁻¹) at 0.71 eV, which is 0.38 eV above the band gap of 0.33 eV, and 10 per μm at 1.18 eV. At 589 nm (2.10 eV) it is 59 per μm. Direct absorption that is under 1 per μm, but can still matter in a thick piece, begins at the least direct gap of 0.33 eV.", "Some polarisation reaches 1 per μm at 0.37 eV, and at 0.75 eV all of them do, a spread of 0.38 eV. By axis, it is first reached at 0.75 eV across c and 0.37 eV along c.", "Up to 7 eV, the mean ε₂ has a peak of 43 at 2.6 eV.", "With the ions held, the mean permittivity is 26.94 in the static limit, for a long-wave index of 5.19 and a birefringence of 0.523. At 589 nm the mean refractive index is 5.29 (5.01 across c and 6.03 along c), with a birefringence of 1.018. That photon's energy lies above the direct gap, so the index there is the real part of a complex one, and can change fast with the wavelength. The mean index doesn't rise from 656 nm to 486, where it is 5.91 and 5.70, so it has no Abbe number.", "Sunlight (AM1.5G) offers 68.5 mA/cm² above the band gap of 0.33 eV, of which a film 500 nm thick on a mirror, with no reflection at its front, absorbs 61.7. With only the radiative loss of a perfect absorber with that gap, the film's efficiency would be 5.5%.", "The shift exceeds the gap that it corrects, so the strength of the absorption near the edge is uncertain. Local fields would lower the index and the absorption most for light polarised perpendicular to its layers. If p, d or f levels of Te form a band edge, spin–orbit coupling mixes them, which can brighten a weak or forbidden transition, though not one that parity forbids, and can shrink the spread between polarisations.", "The remaining notes are on the crystal's structure and ground state.", "The crystal lies 12 meV per atom above another structure of this formula, one from the Materials Project in space group C2, whose strongest bonds, judged by their lengths, form chains.", "In r²SCAN+rVV10, a gap as narrow as this crystal's is often half the real one, or less."], "on_the_method": {"known_error": "Our tests don't cover a spectrum that fails its checks."}}, "run_times": {"this_property": ["HSE06 single point with band energies, 3 runs (3 atoms, 240 k-points): from 20 s to 23 s (both of those: bands at 3 k-points) on 16 vCPUs (AMD EPYC), summing to 64 s.", "r²SCAN+rVV10 single point with independent-particle optics, 2 runs (3 atoms, 450 k-points): 6 s (1 k-point for the optics, 5 empty bands) and 2.2 min (16 empty bands) on 4 vCPUs (AMD EPYC).", "Together these used 26 vCPU-minutes."]}}